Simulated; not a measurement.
{"formula": "SrGaSbO5", "space_group": "C2/c", "property": "effective masses", "method": {"name": "r²SCAN without spin–orbit coupling or phonons, as the bare bands' conductivity masses, averaged over each edge's carriers at 300 K", "program": "The DFT code and BoltzTraP2 26.3.1", "known_error": "We have no test on bands as narrow as its holes', whose masses depend strongly on the functional, and whose real carriers often hop as small polarons, while in our tests the electrons' masses of 12 semiconductors were 8% off HSE06's."}, "notes": ["A carrier's mass is the harmonic mean over directions.", "The distance to the next band is the least at one k-point, among the states within 0.1 eV of the edge.", "Coordinates of k are in the reciprocal axes of the conventional cell.", "The remaining notes are on the crystal's structure and ground state.", "The gap in r²SCAN is typically 20 to 30% too narrow, by our tests."], "values": {"electron_mass_mₑ": 0.35, "electron_masses_by_direction_mₑ": {"along b": 0.34, "at 11° from the normal to the ab plane": 0.35, "at 11° from a": 0.37}, "electron_density_of_states_mass_mₑ": 0.35, "effective_density_of_conduction_states_at_300_K_per_cm3": 5.1e+18, "conduction_bottom_at": "Γ", "distance_to_the_next_conduction_band_eV": 2.98, "hole_mass_mₑ": 3.4, "hole_masses_by_direction_mₑ": {"at 7° from c": 2.0, "at 7° from the normal to the bc plane": 4.8, "along b": 6.0}, "hole_density_of_states_mass_mₑ": 6.3, "effective_density_of_valence_states_at_300_K_per_cm3": 4e+20, "valence_top_at": "near k = (0.3, 0, −0.15)", "distance_to_the_next_valence_band_eV": 0.2}, "structure": {"cell": {"a": 6.868, "b": 9.275, "c": 7.376, "beta": 113.97}, "sites": [["Sr", "4e", 0, 0.3346, 0.25], ["Ga", "4e", 0, 0.6893, 0.25], ["Sb", "4a", 0, 0, 0], ["O", "4e", 0, 0.0699, 0.25], ["O", "8f", 0.0993, 0.1987, 0.5994], ["O", "8f", 0.1979, 0.4389, 0.9188]], "relaxed_in": "r²SCAN", "starting_structure": "a calculated one from the Alexandria database"}, "ground_state": {"method": "r²SCAN", "program": "dft", "energy_above_hull_meV_per_atom": 0, "magnetic_order": "none"}, "notes_on_the_results": {"notes": ["The valence band comes within 0.02 eV of its top at Γ too."]}, "run_times": {"this_property": ["r²SCAN single point with band energies, 5 runs (16 atoms, 45 k-points): from 8 s (bands at 88 k-points) to 22 s (bands at 320 k-points) on 16 vCPUs (AMD EPYC), summing to 73 s.", "r²SCAN single point with band energies (16 atoms, 45 k-points, bands at 1 k-point): 12 s on 4 vCPUs (AMD EPYC).", "BoltzTraP2, band interpolation and Boltzmann transport (16 atoms, 4 bands, 464 irreducible k-points): 8 s on 4 vCPUs (AMD EPYC).", "Together these used 21 vCPU-minutes."]}}